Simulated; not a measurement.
{"formula": "LaWBO6", "space_group": "P2_1", "property": "electronic permittivity and Born charges", "method": {"name": "HSE06 perturbation theory, with the ions held, on the structure from r²SCAN", "program": "dft", "known_error": "In our tests of HSE06 on 19 crystals without moments, the electronic permittivity was typically 2% from the measured one, and at worst 35% too low."}, "notes": ["The indices and the reflectance, at normal incidence, hold well below the gap and above the vibrations, and the polarisability is by Clausius and Mossotti's relation. A single permittivity is a mean over directions, and the single index and the reflectance follow from the mean electronic permittivity. The principal indices are listed lowest first, and the birefringence is their spread.", "Tensors have x along a and y in the plane of a and b, and a Born tensor is that of the atom at its site's listed position, with a row for each direction of the field. An element's sites are numbered in the structure's order.", "The structure's stability wasn't tested in HSE06.", "The values leave out spin–orbit coupling.", "The remaining notes are on the crystal's structure and ground state.", "In a wide-gap oxide of Ti, V, Nb, Ta, Mo or W, the gap in r²SCAN is typically 0 to 15% below the measured edge of absorption, by our tests."], "values": {"electronic_permittivity": 3.6, "refractive_index": 1.9, "principal_refractive_indices": [1.868, 1.906, 1.916], "birefringence": 0.048, "reflectance_below_the_gap": 0.096, "electronic_polarisability_Å3_per_formula_unit": 12.8, "electronic_permittivity_tensor": [[3.63, 0, 0], [0, 3.67, 0], [0, 0, 3.49]], "born_charges_e": [{"site": "La", "mean": 4.64, "tensor": [[4.68, 0.01, 0], [-0.04, 4.25, 0], [0, -0.06, 4.99]]}, {"site": "W", "mean": 5.05, "tensor": [[4.79, 0.21, -0.04], [0.12, 6.1, -0.25], [0.12, -0.29, 4.27]]}, {"site": "B", "mean": 2.42, "tensor": [[3.0, -0.22, 0.02], [0.17, 2.68, -0.45], [-0.22, -0.4, 1.59]]}, {"site": "O1", "mean": -2.21, "tensor": [[-3.05, 0.4, 1.27], [0.25, -2.17, -0.2], [0.99, -0.19, -1.39]]}, {"site": "O2", "mean": -2.11, "tensor": [[-2.59, 0.33, -0.27], [0.19, -1.57, 0.05], [-0.37, 0, -2.17]]}, {"site": "O3", "mean": -1.82, "tensor": [[-0.74, 0.01, -0.09], [0.05, -1.03, 0.52], [-0.12, 0.37, -3.68]]}, {"site": "O4", "mean": -2.04, "tensor": [[-1.0, -0.17, 0.07], [-0.16, -4.33, 0.27], [0.04, 0.26, -0.78]]}, {"site": "O5", "mean": -2.11, "tensor": [[-3.08, 0.45, -1.25], [0.33, -1.67, 0.22], [-0.95, 0.16, -1.57]]}, {"site": "O6", "mean": -1.84, "tensor": [[-2.0, 0.64, 0.29], [0.65, -2.26, 0.01], [0.52, -0.03, -1.24]]}]}, "structure": {"cell": {"a": 6.033, "b": 4.103, "c": 9.465, "beta": 99.82}, "sites": [["La", "2a", 0.1425, 0, 0.1981], ["W", "2a", 0.2878, 0.9366, 0.6449], ["B", "2a", 0.3838, 0.4169, 0.0015], ["O", "2a", 0.0596, 0.0123, 0.7455], ["O", "2a", 0.1756, 0.5175, 0.0043], ["O", "2a", 0.2322, 0.0145, 0.4586], ["O", "2a", 0.2812, 0.5054, 0.6591], ["O", "2a", 0.4273, 0.5183, 0.2691], ["O", "2a", 0.436, 0.0917, 0.0331]], "relaxed_in": "r²SCAN", "starting_structure": "a calculated one from the Materials Project"}, "ground_state": {"method": "r²SCAN", "program": "dft", "energy_above_hull_meV_per_atom": 3, "magnetic_order": "none"}, "run_times": {"this_property": ["HSE06 single point (18 atoms, 12 k-points): 21 s on 16 vCPUs (Intel Xeon).", "HSE06 DFPT permittivity and Born charges with their ground state (18 atoms, 12 k-points, further k-points of its own for the field's response): 91 s on 16 vCPUs (Intel Xeon).", "Together these used 30 vCPU-minutes."]}}